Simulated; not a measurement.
{"material": "amorphous Ga₀.₉Ti₀.₁O₁.₁₃N₀.₂₈ on Ge", "family": "amorphous insulators on silicon, germanium and other cubic channels", "design": {"channel": "Ge", "host": "Ga", "guest": "Ti", "share": 0.1, "nitrogen": 0.2}, "what": "one periodic stack of amorphous Ga₀.₉Ti₀.₁O₁.₁₃N₀.₂₈ and Ge(001), with two interfaces", "formula": "Ga57Ti6Ge88N21O82", "method": "A stack is periodic, with two abrupt interfaces on Ge(001), and has no native oxide, interlayer, hydrogen or fixed charge. The insulator has just enough extra anions to take the electrons of the faces' cut bonds. The insulator was melted and quenched between the faces by the learned potential PET-MAD, with every mass set to 25 u, under restraints that keep the channel whole, its back bonds free of anions, the anions apart and the film unpolarised. Then r²SCAN relaxed it for up to about eight steps at one k-point, with the channel's inner planes held, and lined up the two sides by the potentials at their atoms. The insulator's edges are medians over 6 cells of the glass alone, which PET-MAD quenched and r²SCAN relaxed. They are from PBE0 with 1/ε∞ of exact exchange, in one snapshot of PET-MAD's zero-point and 300 K vibrations. The channel's edges are HSE06's at r²SCAN's lattice, with the valence edge raised as spin–orbit coupling raises r²SCAN's. The code is our DFT code, but for the channel's lattice and spin–orbit shift and the glass's ε∞, which are VASP's.", "check_against_measurements": {"summary": "This method failed its check, against internal photoemission from one group on 12 channels and photoemission from seven groups on silicon. Between channels, a change in the insulator's conduction edge over the channel's valence edge was 0.68 eV off (root mean square), where 0.5 was allowed and predicting no change gives 0.70. A change of insulator was 0.69 eV off for electrons, against 0.64, and 0.87 for holes, against 0.92. Without silica, both were about twice as far off as predicting no change. Against internal photoemission, the conduction edges of insulators other than silica lay 0.5 eV too low on silicon, on average, and 0.5 eV too high on germanium. Barriers for holes were 0.7 eV too high on average, and Al₂O₃'s and HfO₂'s on silicon 0.9 to 2.3 eV too high. Nine of the alloy channels weren't compared, SiGe among them. The channel's gap, which the barrier for electrons subtracts, is unchecked, as are the density, the permittivity and the bonds.", "properties": {}}, "caveats": ["The potential feels no long-range field, and it sets where the ions near the interface end up, and so the interface's dipole. Melting eight pairs again in r²SCAN moved their mean barriers by up to 0.7 eV, and the standard errors leave that out.", "A stack has a gap if r²SCAN gives it over 0.3 eV at its one k-point. The others are averaged in, and the mean is unsound if they are the majority.", "By our own rule, a cell is partly crystallised if its cations' strongest Bragg peak is over half a perfect crystal's. Glassy ones have 0.15 to 0.4 of it, and some lie between.", "The hybrid's gaps of these glasses can miss those of real films by about 2 eV either way. Silica's is 9.9 eV against a measured 8.9 (Afanas'ev and Stesmans, 2000)."], "this_stack": {"electron_barrier_ev": 1.111, "hole_barrier_ev": 2.234, "r2scan_gap_at_one_k_point_ev": 0.345}, "mean_of_all_stacks": {"electron_barrier_ev": 0.515, "hole_barrier_ev": 2.828, "percent_with_a_gap": 90.0}, "partly_crystallised": false, "strongest_bragg_peak_of_the_cations": 0.171, "mean_atom_of_the_channel_faces": {"bonds_to_insulator_anions": 2.0, "bonds_to_insulator_cations": 0.062, "bonds_along_the_face": 0.125, "share_with_under_four_bonds": 0.0}, "largest_force_left_ev_angstrom": 0.08, "quench_ps": 14.1, "structure_from_learned_potential": {"lattice_angstrom": [[11.361, 0.0, 0.0], [0.0, 11.361, 0.0], [0.0, 0.0, 33.262]], "sites_fractional": [["Ge", 0.0289, 0.0338, 0.4338], ["Ge", 0.2425, 0.2523, 0.4409], ["Ge", 0.9811, 0.4686, 0.4235], ["Ge", 0.3236, 0.7975, 0.4294], ["Ge", 0.4823, 0.9672, 0.4345], ["Ge", 0.751, 0.2683, 0.4166], ["Ge", 0.5455, 0.5296, 0.4264], ["Ge", 0.7498, 0.7433, 0.4168], ["Ge", 0.1383, 0.3667, 0.3851], ["Ge", 0.3779, 0.1276, 0.3939], ["Ge", 0.1446, 0.8818, 0.392], ["Ge", 0.3874, 0.6314, 0.3864], ["Ge", 0.6243, 0.3884, 0.3765], ["Ge", 0.8784, 0.1212, 0.3854], ["Ge", 0.6212, 0.8822, 0.383], ["Ge", 0.8895, 0.6235, 0.3803], ["Ge", 0.0036, 0.2503, 0.3424], ["Ge", 0.2561, 0.0085, 0.3449], ["Ge", 0.0129, 0.7606, 0.344], ["Ge", 0.2538, 0.5053, 0.344], ["Ge", 0.4948, 0.2493, 0.3437], ["Ge", 0.7513, 0.002, 0.3421], ["Ge", 0.503, 0.7526, 0.3406], ["Ge", 0.7576, 0.5077, 0.3382], ["Ge", 0.125, 0.125, 0.2989], ["Ge", 0.375, 0.375, 0.2989], ["Ge", 0.125, 0.625, 0.2989], ["Ge", 0.375, 0.875, 0.2989], ["Ge", 0.625, 0.125, 0.2989], ["Ge", 0.875, 0.375, 0.2989], ["Ge", 0.625, 0.625, 0.2989], ["Ge", 0.875, 0.875, 0.2989], ["Ge", 0.0, 0.0, 0.2562], ["Ge", 0.25, 0.25, 0.2562], ["Ge", 0.0, 0.5, 0.2562], ["Ge", 0.25, 0.75, 0.2562], ["Ge", 0.5, 0.0, 0.2562], ["Ge", 0.75, 0.25, 0.2562], ["Ge", 0.5, 0.5, 0.2562], ["Ge", 0.75, 0.75, 0.2562], ["Ge", 0.125, 0.375, 0.2135], ["Ge", 0.375, 0.125, 0.2135], ["Ge", 0.125, 0.875, 0.2135], ["Ge", 0.375, 0.625, 0.2135], ["Ge", 0.625, 0.375, 0.2135], ["Ge", 0.875, 0.125, 0.2135], ["Ge", 0.625, 0.875, 0.2135], ["Ge", 0.875, 0.625, 0.2135], ["Ge", 0.0, 0.25, 0.1708], ["Ge", 0.25, 0.0, 0.1708], ["Ge", 0.0, 0.75, 0.1708], ["Ge", 0.25, 0.5, 0.1708], ["Ge", 0.5, 0.25, 0.1708], ["Ge", 0.75, 0.0, 0.1708], ["Ge", 0.5, 0.75, 0.1708], ["Ge", 0.75, 0.5, 0.1708], ["Ge", 0.125, 0.125, 0.1281], ["Ge", 0.375, 0.375, 0.1281], ["Ge", 0.125, 0.625, 0.1281], ["Ge", 0.375, 0.875, 0.1281], ["Ge", 0.625, 0.125, 0.1281], ["Ge", 0.875, 0.375, 0.1281], ["Ge", 0.625, 0.625, 0.1281], ["Ge", 0.875, 0.875, 0.1281], ["Ge", 0.0038, 0.9998, 0.0814], ["Ge", 0.2639, 0.2401, 0.0832], ["Ge", 0.0037, 0.4964, 0.0862], ["Ge", 0.2513, 0.7553, 0.0845], ["Ge", 0.4975, 0.0024, 0.0846], ["Ge", 0.7548, 0.2489, 0.082], ["Ge", 0.5013, 0.493, 0.0838], ["Ge", 0.7506, 0.7525, 0.0866], ["Ge", 0.1402, 0.3785, 0.0455], ["Ge", 0.3695, 0.0992, 0.0347], ["Ge", 0.1319, 0.875, 0.0365], ["Ge", 0.3745, 0.626, 0.0443], ["Ge", 0.6281, 0.3709, 0.0377], ["Ge", 0.8918, 0.135, 0.0358], ["Ge", 0.6248, 0.875, 0.044], ["Ge", 0.8788, 0.6282, 0.0477], ["Ge", 0.0491, 0.256, 0.994], ["Ge", 0.1956, 0.0068, 0.978], ["Ge", 0.0119, 0.7244, 0.0003], ["Ge", 0.2257, 0.5295, 0.0013], ["Ge", 0.5292, 0.2116, 0.9958], ["Ge", 0.7441, 0.0074, 0.0018], ["Ge", 0.5292, 0.7199, 0.0038], ["Ge", 0.7499, 0.5206, 0.0032], ["O", 0.3906, 0.3951, 0.6545], ["Ga", 0.3784, 0.6245, 0.9323], ["Ga", 0.2069, 0.1371, 0.7335], ["O", 0.3083, 0.0607, 0.7733], ["N", 0.3934, 0.0822, 0.861], ["O", 0.6307, 0.0698, 0.8753], ["Ga", 0.0352, 0.4098, 0.6688], ["O", 0.0913, 0.6514, 0.8275], ["O", 0.9298, 0.8972, 0.5423], ["O", 0.9666, 0.4913, 0.5603], ["O", 0.6465, 0.6288, 0.9858], ["O", 0.1311, 0.4753, 0.7078], ["O", 0.7316, 0.556, 0.6017], ["Ga", 0.307, 0.9868, 0.5796], ["Ga", 0.5818, 0.296, 0.7596], ["Ga", 0.3109, 0.6849, 0.714], ["Ga", 0.8418, 0.4783, 0.4981], ["Ga", 0.334, 0.421, 0.8292], ["O", 0.0397, 0.021, 0.4876], ["Ga", 0.2797, 0.424, 0.7303], ["Ga", 0.9304, 0.6978, 0.6537], ["N", 0.9936, 0.5672, 0.8942], ["O", 0.6531, 0.6399, 0.4402], ["Ga", 0.637, 0.8516, 0.7667], ["N", 0.9713, 0.2309, 0.5425], ["N", 0.1121, 0.3245, 0.626], ["Ga", 0.3686, 0.1661, 0.8111], ["Ga", 0.1499, 0.6124, 0.8774], ["O", 0.9026, 0.07, 0.8232], ["Ga", 0.2791, 0.3413, 0.6187], ["N", 0.0013, 0.428, 0.7836], ["O", 0.3006, 0.3814, 0.463], ["O", 0.2302, 0.194, 0.4954], ["O", 0.9434, 0.8488, 0.8838], ["Ga", 0.1428, 0.3315, 0.8953], ["O", 0.0577, 0.3457, 0.9466], ["Ga", 0.4178, 0.2278, 0.6736], ["O", 0.5407, 0.9885, 0.4817], ["O", 0.486, 0.2423, 0.9461], ["N", 0.3643, 0.8386, 0.7218], ["N", 0.0906, 0.1826, 0.7715], ["Ti", 0.408, 0.2235, 0.8998], ["O", 0.3133, 0.5009, 0.9581], ["Ga", 0.6688, 0.6492, 0.6436], ["O", 0.3581, 0.3218, 0.5718], ["Ga", 0.5403, 0.4815, 0.868], ["Ti", 0.3796, 0.7362, 0.6235], ["Ga", 0.9553, 0.1609, 0.866], ["O", 0.346, 0.9019, 0.628], ["N", 0.1862, 0.0337, 0.6881], ["N", 0.4439, 0.56, 0.8263], ["O", 0.8381, 0.4688, 0.9639], ["Ga", 0.7963, 0.801, 0.5063], ["Ga", 0.8141, 0.8782, 0.5813], ["O", 0.809, 0.2654, 0.7976], ["Ga", 0.1248, 0.3179, 0.8049], ["Ga", 0.141, 0.1364, 0.6375], ["Ga", 0.241, 0.0563, 0.8869], ["O", 0.8817, 0.1311, 0.7406], ["Ga", 0.7152, 0.0769, 0.9193], ["N", 0.0183, 0.3124, 0.8575], ["O", 0.1034, 0.0595, 0.8581], ["O", 0.932, 0.7728, 0.9564], ["O", 0.2928, 0.6604, 0.6594], ["Ga", 0.0659, 0.1821, 0.5016], ["O", 0.7828, 0.9125, 0.7807], ["Ti", 0.2677, 0.7448, 0.5288], ["O", 0.0542, 0.9829, 0.9537], ["O", 0.3056, 0.1802, 0.634], ["Ga", 0.9446, 0.2798, 0.7572], ["N", 0.6907, 0.8618, 0.5432], ["Ga", 0.8753, 0.1613, 0.6855], ["O", 0.767, 0.9445, 0.9514], ["Ga", 0.9712, 0.4831, 0.8399], ["O", 0.1702, 0.1597, 0.9881], ["Ga", 0.6072, 0.3314, 0.4931], ["Ga", 0.5068, 0.4603, 0.6871], ["N", 0.9899, 0.5063, 0.475], ["O", 0.4814, 0.2592, 0.5172], ["O", 0.174, 0.671, 0.748], ["O", 0.2871, 0.6898, 0.8911], ["O", 0.7407, 0.6832, 0.9011], ["Ga", 0.0801, 0.9467, 0.5429], ["O", 0.5203, 0.578, 0.9102], ["N", 0.7209, 0.1089, 0.6758], ["O", 0.6821, 0.1307, 0.5592], ["N", 0.5143, 0.81, 0.8696], ["O", 0.5216, 0.932, 0.7954], ["Ga", 0.8073, 0.2572, 0.553], ["O", 0.4565, 0.2931, 0.7941], ["O", 0.2923, 0.267, 0.7148], ["O", 0.5294, 0.714, 0.6374], ["Ga", 0.7873, 0.0892, 0.7833], ["O", 0.2144, 0.4625, 0.8711], ["O", 0.1726, 0.4063, 0.5383], ["Ti", 0.9286, 0.9294, 0.9287], ["O", 0.5305, 0.4603, 0.4716], ["Ti", 0.7414, 0.3982, 0.8172], ["Ga", 0.7754, 0.5974, 0.771], ["Ga", 0.0477, 0.5601, 0.751], ["Ga", 0.1546, 0.7606, 0.794], ["O", 0.6612, 0.2205, 0.4552], ["O", 0.9856, 0.084, 0.6534], ["N", 0.9103, 0.6649, 0.7489], ["O", 0.9335, 0.3131, 0.6992], ["O", 0.8924, 0.7377, 0.5995], ["N", 0.7984, 0.2828, 0.6138], ["Ga", 0.4814, 0.2078, 0.5709], ["O", 0.6548, 0.1192, 0.974], ["Ga", 0.3367, 0.9545, 0.6826], ["N", 0.2361, 0.9006, 0.5372], ["Ga", 0.5158, 0.5611, 0.774], ["Ga", 0.9107, 0.8313, 0.7554], ["O", 0.6358, 0.9091, 0.7139], ["N", 0.0936, 0.5991, 0.9788], ["Ga", 0.9892, 0.4986, 0.9476], ["O", 0.3022, 0.8101, 0.8114], ["Ga", 0.0543, 0.0432, 0.8025], ["O", 0.2828, 0.9862, 0.9347], ["Ga", 0.6028, 0.0717, 0.7125], ["O", 0.4702, 0.7518, 0.955], ["O", 0.2498, 0.2181, 0.9115], ["O", 0.9221, 0.5249, 0.6527], ["Ga", 0.0853, 0.5303, 0.5189], ["Ga", 0.8937, 0.7004, 0.9019], ["O", 0.1268, 0.6771, 0.5307], ["O", 0.5387, 0.3056, 0.7061], ["Ga", 0.3743, 0.9084, 0.7714], ["N", 0.74, 0.3771, 0.5223], ["O", 0.8184, 0.6399, 0.5182], ["Ti", 0.6976, 0.1504, 0.6204], ["O", 0.9029, 0.9164, 0.7072], ["O", 0.8764, 0.0991, 0.9098], ["O", 0.43, 0.3601, 0.875], ["O", 0.7757, 0.7458, 0.6687], ["Ga", 0.8557, 0.607, 0.5707], ["O", 0.0785, 0.1905, 0.4405], ["O", 0.0547, 0.8896, 0.7808], ["Ga", 0.0488, 0.3458, 0.5729], ["O", 0.2392, 0.4343, 0.7835], ["O", 0.6352, 0.1371, 0.7631], ["O", 0.8277, 0.8233, 0.4537], ["O", 0.5451, 0.2099, 0.6229], ["O", 0.8445, 0.387, 0.4334], ["O", 0.6568, 0.5026, 0.6709], ["O", 0.7639, 0.9681, 0.6223], ["O", 0.4548, 0.0451, 0.5635], ["O", 0.8189, 0.5415, 0.8249], ["O", 0.0569, 0.79, 0.6619], ["Ga", 0.5975, 0.9945, 0.5343], ["Ga", 0.7618, 0.9164, 0.6761], ["Ga", 0.3167, 0.3289, 0.5169], ["O", 0.3572, 0.6937, 0.5719], ["Ga", 0.0456, 0.9409, 0.6796], ["Ga", 0.7774, 0.4325, 0.6359], ["O", 0.257, 0.2658, 0.8335], ["O", 0.3176, 0.726, 0.4758], ["O", 0.634, 0.6878, 0.7701], ["O", 0.1536, 0.0529, 0.5877], ["Ga", 0.5948, 0.7292, 0.9089], ["N", 0.4123, 0.5415, 0.7272], ["Ga", 0.5178, 0.9659, 0.8561], ["N", 0.6505, 0.4521, 0.7723], ["O", 0.664, 0.3831, 0.863], ["O", 0.4505, 0.0757, 0.6935], ["Ga", 0.3979, 0.7173, 0.847]]}, "structure_after_r2scan": {"lattice_angstrom": [[11.361, 0.0, 0.0], [0.0, 11.361, 0.0], [0.0, 0.0, 33.262]], "sites_fractional": [["Ge", 0.0171, 0.0271, 0.4338], ["Ge", 0.2286, 0.2371, 0.4451], ["Ge", 0.9698, 0.4627, 0.4268], ["Ge", 0.3116, 0.7926, 0.4302], ["Ge", 0.4693, 0.9567, 0.4348], ["Ge", 0.7384, 0.2643, 0.4178], ["Ge", 0.5359, 0.5238, 0.4259], ["Ge", 0.7399, 0.7358, 0.4188], ["Ge", 0.1263, 0.3681, 0.3846], ["Ge", 0.3717, 0.1249, 0.3933], ["Ge", 0.1372, 0.8805, 0.3926], ["Ge", 0.3806, 0.6304, 0.3873], ["Ge", 0.6188, 0.3856, 0.3764], ["Ge", 0.8696, 0.1195, 0.3869], ["Ge", 0.6158, 0.8791, 0.3831], ["Ge", 0.8837, 0.6206, 0.3809], ["Ge", 0.998, 0.246, 0.3427], ["Ge", 0.2516, 0.0048, 0.3448], ["Ge", 0.0095, 0.7566, 0.3444], ["Ge", 0.2512, 0.5022, 0.3443], ["Ge", 0.4911, 0.247, 0.3432], ["Ge", 0.7481, 0.9985, 0.3424], ["Ge", 0.4992, 0.7482, 0.3408], ["Ge", 0.7546, 0.5036, 0.3386], ["Ge", 0.125, 0.125, 0.2989], ["Ge", 0.375, 0.375, 0.2989], ["Ge", 0.125, 0.625, 0.2989], ["Ge", 0.375, 0.875, 0.2989], ["Ge", 0.625, 0.125, 0.2989], ["Ge", 0.875, 0.375, 0.2989], ["Ge", 0.625, 0.625, 0.2989], ["Ge", 0.875, 0.875, 0.2989], ["Ge", 0.0, 0.0, 0.2562], ["Ge", 0.25, 0.25, 0.2562], ["Ge", 0.0, 0.5, 0.2562], ["Ge", 0.25, 0.75, 0.2562], ["Ge", 0.5, 0.0, 0.2562], ["Ge", 0.75, 0.25, 0.2562], ["Ge", 0.5, 0.5, 0.2562], ["Ge", 0.75, 0.75, 0.2562], ["Ge", 0.125, 0.375, 0.2135], ["Ge", 0.375, 0.125, 0.2135], ["Ge", 0.125, 0.875, 0.2135], ["Ge", 0.375, 0.625, 0.2135], ["Ge", 0.625, 0.375, 0.2135], ["Ge", 0.875, 0.125, 0.2135], ["Ge", 0.625, 0.875, 0.2135], ["Ge", 0.875, 0.625, 0.2135], ["Ge", 0.0, 0.25, 0.1708], ["Ge", 0.25, 0.0, 0.1708], ["Ge", 0.0, 0.75, 0.1708], ["Ge", 0.25, 0.5, 0.1708], ["Ge", 0.5, 0.25, 0.1708], ["Ge", 0.75, 0.0, 0.1708], ["Ge", 0.5, 0.75, 0.1708], ["Ge", 0.75, 0.5, 0.1708], ["Ge", 0.125, 0.125, 0.1281], ["Ge", 0.375, 0.375, 0.1281], ["Ge", 0.125, 0.625, 0.1281], ["Ge", 0.375, 0.875, 0.1281], ["Ge", 0.625, 0.125, 0.1281], ["Ge", 0.875, 0.375, 0.1281], ["Ge", 0.625, 0.625, 0.1281], ["Ge", 0.875, 0.875, 0.1281], ["Ge", 0.0013, 0.9998, 0.0822], ["Ge", 0.2623, 0.2389, 0.0839], ["Ge", 0.002, 0.497, 0.0869], ["Ge", 0.2498, 0.756, 0.0849], ["Ge", 0.4957, 0.0026, 0.0854], ["Ge", 0.7521, 0.2489, 0.083], ["Ge", 0.4991, 0.4937, 0.0846], ["Ge", 0.7488, 0.7521, 0.0874], ["Ge", 0.1349, 0.3748, 0.0464], ["Ge", 0.3576, 0.0913, 0.0363], ["Ge", 0.1221, 0.8691, 0.0373], ["Ge", 0.3676, 0.6227, 0.045], ["Ge", 0.6201, 0.3666, 0.0393], ["Ge", 0.8861, 0.1328, 0.0365], ["Ge", 0.6168, 0.8688, 0.045], ["Ge", 0.8717, 0.6236, 0.0486], ["Ge", 0.0439, 0.2508, 0.9955], ["Ge", 0.1672, 0.9977, 0.9789], ["Ge", 0.003, 0.717, 0.0015], ["Ge", 0.2172, 0.5246, 0.0027], ["Ge", 0.5118, 0.2094, 0.0005], ["Ge", 0.7331, 0.0066, 0.0057], ["Ge", 0.5218, 0.7134, 0.004], ["Ge", 0.7423, 0.513, 0.0059], ["O", 0.357, 0.3758, 0.6575], ["Ga", 0.3692, 0.6089, 0.9326], ["Ga", 0.172, 0.1184, 0.7351], ["O", 0.2726, 0.0411, 0.7748], ["N", 0.3581, 0.0583, 0.8597], ["O", 0.5575, 0.0703, 0.8928], ["Ga", 0.0062, 0.3915, 0.6689], ["O", 0.0702, 0.6248, 0.8293], ["O", 0.9088, 0.8798, 0.5437], ["O", 0.9477, 0.4808, 0.5644], ["O", 0.6369, 0.6186, 0.9882], ["O", 0.1012, 0.4576, 0.7083], ["O", 0.7016, 0.5396, 0.602], ["Ga", 0.2834, 0.9764, 0.5811], ["Ga", 0.5528, 0.2794, 0.7619], ["Ga", 0.2835, 0.6669, 0.7144], ["Ga", 0.8213, 0.4641, 0.4963], ["Ga", 0.3119, 0.3981, 0.8287], ["O", 0.0178, 0.0113, 0.4878], ["Ga", 0.2486, 0.408, 0.7317], ["Ga", 0.9002, 0.6796, 0.6537], ["N", 0.9774, 0.5593, 0.8968], ["O", 0.6452, 0.6305, 0.4413], ["Ga", 0.6059, 0.8368, 0.7675], ["N", 0.9472, 0.218, 0.5431], ["N", 0.0851, 0.3047, 0.6275], ["Ga", 0.3334, 0.1475, 0.812], ["Ga", 0.1359, 0.5922, 0.8799], ["O", 0.8722, 0.0551, 0.8248], ["Ga", 0.2521, 0.3198, 0.6196], ["N", 0.9647, 0.4144, 0.7837], ["O", 0.275, 0.3709, 0.4664], ["O", 0.2128, 0.1794, 0.4992], ["O", 0.9359, 0.8444, 0.8868], ["Ga", 0.1338, 0.3088, 0.8936], ["O", 0.0483, 0.3331, 0.9474], ["Ga", 0.3823, 0.2108, 0.6774], ["O", 0.5219, 0.9821, 0.4822], ["O", 0.4663, 0.2363, 0.9505], ["N", 0.3343, 0.8212, 0.7229], ["N", 0.0588, 0.1667, 0.7739], ["Ti", 0.4085, 0.193, 0.902], ["O", 0.3062, 0.4901, 0.9608], ["Ga", 0.6389, 0.6325, 0.6439], ["O", 0.3371, 0.3018, 0.5742], ["Ga", 0.5189, 0.4569, 0.8678], ["Ti", 0.353, 0.7234, 0.6242], ["Ga", 0.9251, 0.1562, 0.8655], ["O", 0.3177, 0.8884, 0.6293], ["N", 0.154, 0.0159, 0.6897], ["N", 0.4206, 0.5368, 0.8274], ["O", 0.8294, 0.4603, 0.9663], ["Ga", 0.7843, 0.7907, 0.5078], ["Ga", 0.7881, 0.8615, 0.5826], ["O", 0.7838, 0.2463, 0.7977], ["Ga", 0.0918, 0.3056, 0.8058], ["Ga", 0.1107, 0.12, 0.6385], ["Ga", 0.2127, 0.044, 0.8884], ["O", 0.8539, 0.1121, 0.7405], ["Ga", 0.6837, 0.075, 0.9251], ["N", 0.9968, 0.3065, 0.8589], ["O", 0.0719, 0.0519, 0.8608], ["O", 0.9224, 0.772, 0.959], ["O", 0.2666, 0.6448, 0.6598], ["Ga", 0.0467, 0.1702, 0.5034], ["O", 0.7525, 0.8962, 0.782], ["Ti", 0.2493, 0.7346, 0.5291], ["O", 0.0187, 0.9964, 0.9583], ["O", 0.2769, 0.1604, 0.6362], ["Ga", 0.9157, 0.2612, 0.7571], ["N", 0.6704, 0.8482, 0.5428], ["Ga", 0.8462, 0.1432, 0.6855], ["O", 0.7478, 0.9433, 0.9553], ["Ga", 0.9515, 0.487, 0.8397], ["O", 0.1625, 0.1513, 0.9909], ["Ga", 0.5877, 0.3236, 0.4933], ["Ga", 0.4765, 0.4419, 0.6881], ["N", 0.9777, 0.4889, 0.4787], ["O", 0.4613, 0.2533, 0.5179], ["O", 0.1443, 0.6533, 0.7484], ["O", 0.2721, 0.6726, 0.8925], ["O", 0.7315, 0.7044, 0.9075], ["Ga", 0.0578, 0.934, 0.5441], ["O", 0.5097, 0.559, 0.9094], ["N", 0.6914, 0.0923, 0.6767], ["O", 0.6555, 0.1191, 0.5594], ["N", 0.4954, 0.7897, 0.8682], ["O", 0.4901, 0.9157, 0.7965], ["Ga", 0.7828, 0.2449, 0.5538], ["O", 0.4229, 0.2753, 0.7951], ["O", 0.2586, 0.2492, 0.7176], ["O", 0.5021, 0.7045, 0.6394], ["Ga", 0.7603, 0.0725, 0.7831], ["O", 0.2056, 0.4455, 0.8746], ["O", 0.1524, 0.3933, 0.5427], ["Ti", 0.9054, 0.929, 0.9298], ["O", 0.5121, 0.4503, 0.47], ["Ti", 0.729, 0.386, 0.8166], ["Ga", 0.748, 0.5882, 0.7727], ["Ga", 0.0155, 0.5436, 0.7496], ["Ga", 0.1254, 0.7391, 0.7947], ["O", 0.6471, 0.2142, 0.4558], ["O", 0.9558, 0.0657, 0.6536], ["N", 0.8831, 0.6526, 0.7505], ["O", 0.9071, 0.2938, 0.6997], ["O", 0.8612, 0.7188, 0.6], ["N", 0.7722, 0.2673, 0.6147], ["Ga", 0.4642, 0.193, 0.5706], ["O", 0.6412, 0.1205, 0.9803], ["Ga", 0.3053, 0.938, 0.684], ["N", 0.2137, 0.889, 0.5387], ["Ga", 0.49, 0.5424, 0.7745], ["Ga", 0.8824, 0.8179, 0.7566], ["O", 0.6065, 0.8939, 0.715], ["N", 0.0837, 0.5908, 0.9799], ["Ga", 0.9799, 0.486, 0.949], ["O", 0.2746, 0.7861, 0.8122], ["Ga", 0.0252, 0.0265, 0.8055], ["O", 0.2457, 0.9626, 0.9352], ["Ga", 0.5727, 0.0567, 0.713], ["O", 0.4623, 0.7366, 0.9543], ["O", 0.2418, 0.1975, 0.9121], ["O", 0.8916, 0.5071, 0.6547], ["Ga", 0.0657, 0.519, 0.5237], ["Ga", 0.8855, 0.6966, 0.9059], ["O", 0.1087, 0.6674, 0.5309], ["O", 0.5073, 0.2886, 0.7086], ["Ga", 0.3424, 0.8907, 0.7726], ["N", 0.7191, 0.3686, 0.5237], ["O", 0.7998, 0.6262, 0.5174], ["Ti", 0.6701, 0.1353, 0.6216], ["O", 0.8733, 0.8997, 0.7082], ["O", 0.8383, 0.0923, 0.9079], ["O", 0.4189, 0.327, 0.875], ["O", 0.7463, 0.7272, 0.6699], ["Ga", 0.8253, 0.5881, 0.5703], ["O", 0.0689, 0.1837, 0.4419], ["O", 0.0254, 0.8709, 0.7843], ["Ga", 0.0225, 0.3314, 0.5747], ["O", 0.2074, 0.4188, 0.7852], ["O", 0.6072, 0.1213, 0.7641], ["O", 0.8164, 0.8163, 0.4554], ["O", 0.5205, 0.1943, 0.6237], ["O", 0.8273, 0.388, 0.4358], ["O", 0.6249, 0.485, 0.6709], ["O", 0.7364, 0.9504, 0.6236], ["O", 0.4326, 0.031, 0.5641], ["O", 0.7939, 0.5377, 0.8267], ["O", 0.026, 0.7719, 0.6628], ["Ga", 0.5765, 0.9801, 0.535], ["Ga", 0.732, 0.8973, 0.6769], ["Ga", 0.2951, 0.3178, 0.5202], ["O", 0.3364, 0.6812, 0.5723], ["Ga", 0.015, 0.9233, 0.6798], ["Ga", 0.7478, 0.4166, 0.6364], ["O", 0.2251, 0.2509, 0.8348], ["O", 0.304, 0.721, 0.4764], ["O", 0.6041, 0.6725, 0.7713], ["O", 0.1265, 0.0383, 0.5887], ["Ga", 0.5791, 0.713, 0.9078], ["N", 0.3831, 0.5231, 0.7287], ["Ga", 0.4791, 0.9463, 0.8578], ["N", 0.6256, 0.4345, 0.7743], ["O", 0.6494, 0.367, 0.8617], ["O", 0.4189, 0.059, 0.696], ["Ga", 0.3762, 0.6961, 0.8467]]}, "definitions": "The barrier for holes is the channel's valence edge less the insulator's, and that for electrons is the insulator's conduction edge less the channel's. By our own rule, the glass's valence edge passes over one filled level for every 20 anions, which in oxides usually puts it 0.2 to 0.7 eV under the highest, and with nitrogen can put it further. Its conduction edge passes over up to as many empty levels that are spread over fewer than ten atoms.", "run_times": ["r²SCAN and HSE06 on the channel's crystal in our DFT code (8 atoms): 44 s on 16 vCPUs (Intel Xeon).", "melt, quench and vibrations of the glass with PET-MAD, 6 runs (123 atoms): 1,016 to 3,246 s each on 4 vCPUs (AMD EPYC, Intel Xeon).", "r²SCAN relaxation of the glass in our DFT code, 6 runs (123 atoms): 162 to 761 s each on 16 vCPUs (AMD EPYC, Intel Xeon).", "levels of the glass in our DFT code, once with HSE06 and twice with dielectric-dependent PBE0, 6 runs (123 atoms): 412 to 1,396 s each on 16 vCPUs (AMD EPYC, Intel Xeon).", "melt and quench of the insulator on the channel with PET-MAD, 10 runs (254 atoms): 1,051 to 1,537 s each on 16 vCPUs (AMD EPYC).", "r²SCAN relaxation of the stack in our DFT code, 10 runs (254 atoms): 310 to 582 s each on 16 vCPUs (AMD EPYC, Intel Xeon)."]}